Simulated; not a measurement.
{"formula": "ZrAu3", "space_group": "Pmmn", "property": "Raman spectrum", "method": {"name": "harmonic modes at Γ, from force constants by perturbation theory in r²SCAN", "program": "The DFT code, with our own scripts for the modes and their symmetries", "known_error": "In our tests on 8 metals, half of 23 measured Raman lines were met within 2.1%, but three were 13 to 15% off."}, "notes": ["The lines' areas aren't calculated.", "The k-points can move a metal's low modes far: in our tests a denser mesh raised one by half in one metal, and made a large imaginary one real in another.", "The values leave out spin–orbit coupling."], "caution": "Some of these results are doubtful; see the notes after them.", "values": {"lines_allowed_by_symmetry": 12, "strongest_line_cm-1": null, "strongest_line_percent_of_area": null, "strongest_line_efficiency_1e-9_per_cm_per_sr": null, "total_efficiency_1e-9_per_cm_per_sr": null, "lines": [{"frequency_cm-1": 56, "symmetry": "B3g", "kinetic_energy_and_motion": "Au 91%"}, {"frequency_cm-1": 67, "symmetry": "Ag", "kinetic_energy_and_motion": "Au 96%"}, {"frequency_cm-1": 75, "symmetry": "B2g", "kinetic_energy_and_motion": "Au 94%"}, {"frequency_cm-1": 82, "symmetry": "B3g", "kinetic_energy_and_motion": "Au 96%"}, {"frequency_cm-1": 87, "symmetry": "Ag", "kinetic_energy_and_motion": "Au 97%"}, {"frequency_cm-1": 102, "symmetry": "B2g", "kinetic_energy_and_motion": "Au 78%, Zr 22%"}, {"frequency_cm-1": 107, "symmetry": "B3g", "kinetic_energy_and_motion": "Au 92%"}, {"frequency_cm-1": 113, "symmetry": "B1g", "kinetic_energy_and_motion": "Au 100%"}, {"frequency_cm-1": 121, "symmetry": "Ag", "kinetic_energy_and_motion": "Au 76%, Zr 24%"}, {"frequency_cm-1": 141, "symmetry": "B3g", "kinetic_energy_and_motion": "Zr 79%, Au 21%"}, {"frequency_cm-1": 176, "symmetry": "B2g", "kinetic_energy_and_motion": "Zr 73%, Au 27%"}, {"frequency_cm-1": 178, "symmetry": "Ag", "kinetic_energy_and_motion": "Zr 68%, Au 32%"}], "optical_modes_by_where_symmetry_allows_them": {"Raman": "4Ag + B1g + 3B2g + 4B3g", "infrared": "3B1u + 3B2u + 2B3u", "neither Raman nor infrared": "Au"}}, "structure": {"origin_choice": 2, "cell": {"a": 4.841, "b": 6.129, "c": 4.923}, "sites": [["Zr", "2a", 0.25, 0.25, 0.1612], ["Au", "2b", 0.25, 0.75, 0.16], ["Au", "4e", 0.25, 0.5032, 0.6646]], "relaxed_in": "r²SCAN", "starting_structure": "a calculated one from the Materials Project"}, "ground_state": {"method": "r²SCAN", "program": "dft", "energy_above_hull_meV_per_atom": 0, "magnetic_order": "none"}, "notes_on_the_results": {"notes": ["In r²SCAN the crystal has no gap, so any laser would be in resonance.", "A separate calculation of its harmonic spectrum, by frozen waves, found no imaginary mode at its own wavevectors."]}, "run_times": {"this_property": ["r²SCAN DFPT Γ-point phonons with their ground state (8 atoms, 588 k-points): 7.9 min on 16 vCPUs (Intel Xeon)."]}}